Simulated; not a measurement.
{"formula": "Lu3RuO7", "space_group": "Amm2", "property": "Mössbauer parameters", "of": {"nucleus": "99Ru"}, "method": {"name": "r²SCAN", "program": "dft", "known_error": "In our tests its isomer shifts missed 11 measured ones by 0.06 mm/s on average, of a range of 1.9."}, "notes": ["The parameters are for atoms at rest. Velocities are for the γ ray of 89.4 keV. The coupling is eQVzz, for the excited level's tabulated quadrupole moment Q of +231 mb (Stone, IAEA, INDC(NDS)-0833, 2021).", "The hyperfine field rests on the calculated magnetic order, leaves out its orbital and dipolar parts, which can be as large, and isn't given as a value. In our tests on two oxides, with parallel spins, it was 0.9 and 2.9 times the measured one.", "The isomer shift is against Ru metal, from the density at the nucleus by a straight line that is fitted to the measured shifts of 11 sites. Four of those are complex ions, which we calculated in salts of our own choice. We haven't compared this nucleus's calculated couplings with measured ones.", "Spin–orbit coupling is left out, which can move the gradients at and beside Lu. In our tests it moved some heavy elements' by next to nothing, and Bi's in Bi₂Se₃ by over half.", "The gradients are those of the magnetic state, whose order, uneven filling of the orbitals or slight distortion can give a site a gradient or an asymmetry that the structure's symmetry forbids.", "The gradient at Ru depends on how its open d shell is filled, which spin–orbit coupling, left out here, can change. In our tests on four salts of Fe with nearly degenerate d orbitals, the splittings were mostly 1.6 to 3 times too large.", "The remaining notes are on the crystal's structure and ground state.", "r²SCAN can choose the wrong magnetic order, or give one to a crystal that really has none."], "caution": "The crystal's structure or ground state is in some doubt; see the notes after the results.", "values": {"sites": {"Ru": {"isomer_shift_mm_per_s": 0.11, "quadrupole_coupling_mm_per_s": 0.46, "Vzz_1e21_V_per_m2": 6.0, "asymmetry": 0.27, "Vzz_axis": "along a", "contact_hyperfine_field_T": null}}}, "structure": {"cell": {"a": 7.199, "b": 10.224, "c": 7.316}, "sites": [["Lu", "4c", 0.2469, 0, 0], ["Lu", "4d", 0, 0.2225, 0.3291], ["Lu", "4e", 0.5, 0.2314, 0.752], ["Ru", "4c", 0.2514, 0, 0.5438], ["O", "2a", 0, 0, 0.4568], ["O", "2b", 0.5, 0, 0.6416], ["O", "4d", 0, 0.1356, 0.0605], ["O", "4e", 0.5, 0.1334, 0.0199], ["O", "8f", 0.2132, 0.1288, 0.7417], ["O", "8f", 0.2904, 0.1333, 0.3675]], "relaxed_in": "r²SCAN", "starting_structure": "a guess, made by putting other elements into another crystal's structure, and relaxing or resizing it with learned potentials"}, "ground_state": {"method": "r²SCAN", "program": "dft", "energy_above_hull_meV_per_atom": 0, "magnetic_order": "antiferromagnetic"}, "notes_on_the_results": {"notes": ["At Ru the calculation gives a contact hyperfine field of size 48.6 T.", "By Löwdin's projections, Ru's d orbitals hold 5.94 electrons, and dxy + dx²−y² − (dxz + dyz)/2 − dz² is +0.03, with z along the axis of Vzz. These counts move charge from anions to cations, so they compare only between sites with like neighbours, and to about 0.03 electron. A positive imbalance makes Vzz more positive, but uneven p orbitals, which aren't counted, often outweigh it.", "The remaining notes are on the crystal's structure and ground state.", "The crystal's relaxation began in space group Cmcm with 22 atoms in the primitive cell, and didn't keep that symmetry.", "The pattern of the opposed spins is in doubt, since the order that was lowest in rougher runs seems to lack a change of structure by which the ground state gained.", "Without a U, the gap in r²SCAN of a compound with moments on an open d shell can be several times too narrow.", "The ground state leaves out spin–orbit coupling, which is strong on Ru, and can change or remove the moments, and with them the order and any gap."]}, "run_times": {"this_property": ["r²SCAN single point with electric field gradients (44 atoms, 108 k-points, spin-polarised): 3.3 min on 16 vCPUs (AMD EPYC).", "r²SCAN single point (44 atoms, 108 k-points, spin-polarised): 3.5 min on 16 vCPUs (AMD EPYC).", "Together these used 1.8 vCPU-hours."]}}